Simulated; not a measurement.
{"formula": "Fe4CoIr7", "space_group": "P-3m1", "property": "magnetic ground state among collinear orders", "method": {"name": "r²SCAN", "program": "dft", "known_error": "On metals of V to Ni other than oxides and halides in our tests, it told rightly whether a magnet has a net moment or is an antiferromagnet in 82 of 96, made strong magnets' net moments 14% too large on average, and gave moments to 13 of 22 that have no magnetic order. Its competing phases and elements may have used any of our builds. Put on one zero, their energies agreed within 0.13 meV per atom in nine of ten, but about one magnetic run in fifty ended in another state."}, "notes": ["The moments are spins alone, and a site's is that within a sphere whose radius is about 0.4 of its atom's shortest bond.", "A label such as Fe1 counts that element's sites, in the structure's order.", "The values with spin–orbit coupling rest on a further run, with no atom moved and the spins started along c. All the others leave it out.", "r²SCAN puts the magnetic metals Cr, Fe and Co too low in energy beside many of their compounds, so one that has been made can seem unstable, most of all where that element is among its competing phases.", "Plain r²SCAN's moments in the antiferromagnetic metals that we tested were about right where the measured ones are large, but 1 to 2 μB too high where those are about 2 μB or less. Plain r²SCAN also gives moments, small or large, to many metals that have no magnetic order."], "caution": "Some of these results are doubtful; see the notes after them.", "values": {"magnetic_order": "antiferromagnetic", "kind_of_order_is_decided_in_this_method": false, "net_moment_μB_per_formula_unit": 0.0, "site_moments_μB": {"Fe1": [3.06, -3.06], "Fe2": [3.07, -3.07], "Co": [2.02, -2.02], "Ir2": [0.22, -0.22], "Ir3": [0.2, -0.2], "Ir4": [0.04, -0.04]}, "with_spin_orbit": {"sizes_of_spin_moments_μB": {"Fe": 3.06, "Co": 2.0, "Ir": {"from": 0.0, "to": 0.17}}}, "without_it_on_the_same_k_points": {"sizes_of_spin_moments_μB": {"Fe": 3.07, "Co": 2.01, "Ir": {"from": 0.0, "to": 0.18}}}, "list_of_orders": [{"order": "the ground state's order (spins opposed in all of the Co–Fe1 pairs at 4.52 Å and all of the Fe1–Fe2 pairs at 6.49 Å)", "energy_meV_per_magnetic_atom": -47}, {"order": "spins opposed in all of the Co–Fe1 pairs at 4.52 Å and half of the Fe1–Fe2 pairs at 6.49 Å", "energy_meV_per_magnetic_atom": -45}, {"order": "spins opposed in all of the Co–Fe1 pairs at 4.52 Å and none of the Fe1–Fe2 pairs at 6.49 Å", "energy_meV_per_magnetic_atom": -43}, {"order": "Co opposed to Fe (spins opposed in all of the Co–Fe1 pairs at 4.52 Å and none of the Fe1–Fe2 pairs at 6.49 Å)", "energy_meV_per_magnetic_atom": -24}, {"order": "parallel spins", "energy_meV_per_magnetic_atom": 0}]}, "structure": {"cell": {"a": 2.69, "c": 25.642}, "sites": [["Fe", "2d", "1/3", "2/3", 0.1638], ["Fe", "2d", "1/3", "2/3", 0.4174], ["Co", "1a", 0, 0, 0], ["Ir", "1b", 0, 0, 0.5], ["Ir", "2c", 0, 0, 0.2455], ["Ir", "2d", "1/3", "2/3", 0.6644], ["Ir", "2d", "1/3", "2/3", 0.9187]], "relaxed_in": "r²SCAN", "starting_structure": "a calculated one from the Alexandria database"}, "ground_state": {"method": "r²SCAN", "program": "dft", "energy_above_hull_meV_per_atom": 92}, "notes_on_the_results": {"notes": ["By their coarse meshes of k-points, the list's energies can be several meV off.", "The magnetic order is undecided, since the lowest states are too close to rank with confidence. One of them has a net moment of 3.9 μB per formula unit, and the values are for another. Spins are parallel out to 2.69 Å, and opposed in all of the Co–Fe1 pairs at 4.48 Å and in all of the Fe2–Fe2 pairs at 4.51 Å. The spins form alternating (001) layers, 4.2 to 6.5 Å apart.", "This is the lowest state found from 23 collinear starts. The list's distances and energies, per Fe or Co atom, are from rougher runs with fewer k-points, on the structure relaxed from parallel spins. With the two compared states relaxed and with the full k-points, this state lies 50 meV per Fe or Co atom below parallel spins. The list leaves out further states, from −35 up."]}}